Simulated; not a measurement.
{"formula": "La2TeO6", "space_group": "P2_12_12_1", "property": "shifts of the vibrations at Γ with pressure", "method": {"name": "harmonic modes at Γ, from force constants by perturbation theory in r²SCAN, in cells with 2% less and more volume, with the shape and atoms relaxed", "program": "The DFT code, with our own scripts for the modes and their slopes", "known_error": "In our tests on 14 insulators without moments, half of 62 measured slopes, all under 10 cm⁻¹ per GPa, were met within 0.4, and nine in ten within 1.1."}, "notes": ["A Grüneisen parameter is −d ln ν/d ln V, and a slope is that times the frequency over the bulk modulus, both at zero pressure and 0 K.", "In our tests, two codes' Grüneisen parameters differed by up to 0.15 for lines above 170 cm⁻¹, and mostly by up to 0.4 for those from 90 to 150, and none under 90 was compared. For a line near 90 cm⁻¹ that pressure softens fast, they were −5.9 and −4.4.", "Polar modes are taken at their transverse frequencies.", "The values leave out spin–orbit coupling.", "The remaining notes are on the crystal's structure and ground state.", "The gap in r²SCAN is typically 20 to 30% too narrow, by our tests."], "caution": "The crystal's structure or ground state is in some doubt; see the notes after the results.", "values": {"highest_mode_slope_cm-1_per_GPa": 6.0, "highest_mode_gruneisen_parameter": 0.95, "least_gruneisen_parameter_of_modes_from_50_cm-1": -0.7, "modes": [{"frequency_cm-1": 62, "symmetry": "A", "allowed_in": "Raman", "gruneisen_parameter": -0.7, "slope_cm-1_per_GPa": -0.4, "kinetic_energy_and_motion": "La 50%, Te 28%, O 22%"}, {"frequency_cm-1": 70, "symmetry": "B1", "allowed_in": "Raman and infrared", "gruneisen_parameter": -0.1, "slope_cm-1_per_GPa": -0.1, "kinetic_energy_and_motion": "La 71%, Te 17%"}, {"frequency_cm-1": 79, "symmetry": "A", "allowed_in": "Raman", "gruneisen_parameter": 0.8, "slope_cm-1_per_GPa": 0.6, "kinetic_energy_and_motion": "La 52%, Te 28%, O 21%"}, {"frequency_cm-1": 85, "symmetry": "B2", "allowed_in": "Raman and infrared", "gruneisen_parameter": 0.5, "slope_cm-1_per_GPa": 0.4, "kinetic_energy_and_motion": "La 45%, Te 31%, O 24%"}, {"frequency_cm-1": 87, "symmetry": "B1", "allowed_in": "Raman and infrared", "gruneisen_parameter": 0.4, "slope_cm-1_per_GPa": 0.3, "kinetic_energy_and_motion": "Te 41%, La 35%, O 23%; shifts TeO₆ groups"}, {"frequency_cm-1": 92, "symmetry": "B2", "allowed_in": "Raman and infrared", "gruneisen_parameter": 1.3, "slope_cm-1_per_GPa": 1.1, "kinetic_energy_and_motion": "La 80%"}, {"frequency_cm-1": 96, "symmetry": "A", "allowed_in": "Raman", "gruneisen_parameter": 1.9, "slope_cm-1_per_GPa": 1.6, "kinetic_energy_and_motion": "La 76%"}, {"frequency_cm-1": 99, "symmetry": "B3", "allowed_in": "Raman and infrared", "gruneisen_parameter": 1.5, "slope_cm-1_per_GPa": 1.3, "kinetic_energy_and_motion": "La 80%, O 20%"}, {"frequency_cm-1": 101, "symmetry": "A", "allowed_in": "Raman", "gruneisen_parameter": 1.6, "slope_cm-1_per_GPa": 1.4, "kinetic_energy_and_motion": "La 58%, O 22%, Te 20%"}, {"frequency_cm-1": 106, "symmetry": "B3", "allowed_in": "Raman and infrared", "gruneisen_parameter": 0.8, "slope_cm-1_per_GPa": 0.7, "kinetic_energy_and_motion": "La 76%, O 21%"}, {"frequency_cm-1": 107, "symmetry": "B1", "allowed_in": "Raman and infrared", "gruneisen_parameter": 1.2, "slope_cm-1_per_GPa": 1.1, "kinetic_energy_and_motion": "La 60%, O 22%, Te 18%"}, {"frequency_cm-1": 109, "symmetry": "A", "allowed_in": "Raman", "gruneisen_parameter": 1.3, "slope_cm-1_per_GPa": 1.2, "kinetic_energy_and_motion": "La 86%"}, {"frequency_cm-1": 118, "symmetry": "B3", "allowed_in": "Raman and infrared", "gruneisen_parameter": -0.1, "slope_cm-1_per_GPa": -0.1, "kinetic_energy_and_motion": "La 50%, Te 29%, O 22%"}, {"frequency_cm-1": 121, "symmetry": "B1", "allowed_in": "Raman and infrared", "gruneisen_parameter": 1.9, "slope_cm-1_per_GPa": 1.9, "kinetic_energy_and_motion": "La 94%"}, {"frequency_cm-1": 122, "symmetry": "B2", "allowed_in": "Raman and infrared", "gruneisen_parameter": 1.3, "slope_cm-1_per_GPa": 1.4, "kinetic_energy_and_motion": "La 70%"}, {"frequency_cm-1": 124, "symmetry": "B3", "allowed_in": "Raman and infrared", "gruneisen_parameter": 1.6, "slope_cm-1_per_GPa": 1.7, "kinetic_energy_and_motion": "La 80%"}, {"frequency_cm-1": 126, "symmetry": "B2", "allowed_in": "Raman and infrared", "gruneisen_parameter": -0.3, "slope_cm-1_per_GPa": -0.3, "kinetic_energy_and_motion": "La 47%, O 43%"}, {"frequency_cm-1": 128, "symmetry": "A", "allowed_in": "Raman", "gruneisen_parameter": 0.6, "slope_cm-1_per_GPa": 0.7, "kinetic_energy_and_motion": "La 48%, O 44%"}, {"frequency_cm-1": 137, "symmetry": "B2", "allowed_in": "Raman and infrared", "gruneisen_parameter": 1.6, "slope_cm-1_per_GPa": 1.9, "kinetic_energy_and_motion": "La 78%"}, {"frequency_cm-1": 139, "symmetry": "A", "allowed_in": "Raman", "gruneisen_parameter": 1.4, "slope_cm-1_per_GPa": 1.6, "kinetic_energy_and_motion": "La 79%"}, {"frequency_cm-1": 143, "symmetry": "B1", "allowed_in": "Raman and infrared", "gruneisen_parameter": 0.2, "slope_cm-1_per_GPa": 0.2, "kinetic_energy_and_motion": "O 61%, La 29%"}, {"frequency_cm-1": 143, "symmetry": "B3", "allowed_in": "Raman and infrared", "gruneisen_parameter": -0.2, "slope_cm-1_per_GPa": -0.2, "kinetic_energy_and_motion": "O 50%, La 26%, Te 24%"}, {"frequency_cm-1": 146, "symmetry": "B1", "allowed_in": "Raman and infrared", "gruneisen_parameter": 0.7, "slope_cm-1_per_GPa": 0.8, "kinetic_energy_and_motion": "O 62%, La 26%"}, {"frequency_cm-1": 151, "symmetry": "B3", "allowed_in": "Raman and infrared", "gruneisen_parameter": 1.6, "slope_cm-1_per_GPa": 2.1, "kinetic_energy_and_motion": "La 82%, O 15%"}, {"frequency_cm-1": 160, "symmetry": "B2", "allowed_in": "Raman and infrared", "gruneisen_parameter": 1.2, "slope_cm-1_per_GPa": 1.6, "kinetic_energy_and_motion": "O 64%, La 21%, Te 16%"}, {"frequency_cm-1": 164, "symmetry": "A", "allowed_in": "Raman", "gruneisen_parameter": 1.3, "slope_cm-1_per_GPa": 1.8, "kinetic_energy_and_motion": "O 49%, La 33%, Te 18%"}, {"frequency_cm-1": 165, "symmetry": "B3", "allowed_in": "Raman and infrared", "gruneisen_parameter": 0.9, "slope_cm-1_per_GPa": 1.3, "kinetic_energy_and_motion": "La 46%, O 40%"}, {"frequency_cm-1": 167, "symmetry": "A", "allowed_in": "Raman", "gruneisen_parameter": 0.9, "slope_cm-1_per_GPa": 1.4, "kinetic_energy_and_motion": "O 55%, La 33%"}, {"frequency_cm-1": 170, "symmetry": "B2", "allowed_in": "Raman and infrared", "gruneisen_parameter": 1.61, "slope_cm-1_per_GPa": 2.4, "kinetic_energy_and_motion": "La 52%, O 27%, Te 20%"}, {"frequency_cm-1": 170, "symmetry": "B1", "allowed_in": "Raman and infrared", "gruneisen_parameter": 1.14, "slope_cm-1_per_GPa": 1.7, "kinetic_energy_and_motion": "La 63%, O 32%"}, {"frequency_cm-1": 173, "symmetry": "B3", "allowed_in": "Raman and infrared", "gruneisen_parameter": 1.25, "slope_cm-1_per_GPa": 1.9, "kinetic_energy_and_motion": "O 44%, Te 41%; shifts TeO₆ groups"}, {"frequency_cm-1": 177, "symmetry": "B2", "allowed_in": "Raman and infrared", "gruneisen_parameter": 0.91, "slope_cm-1_per_GPa": 1.4, "kinetic_energy_and_motion": "La 90%"}, {"frequency_cm-1": 177, "symmetry": "B1", "allowed_in": "Raman and infrared", "gruneisen_parameter": 1.75, "slope_cm-1_per_GPa": 2.7, "kinetic_energy_and_motion": "La 49%, O 41%"}, {"frequency_cm-1": 184, "symmetry": "B1", "allowed_in": "Raman and infrared", "gruneisen_parameter": 1.14, "slope_cm-1_per_GPa": 1.8, "kinetic_energy_and_motion": "La 65%, O 19%, Te 16%"}, {"frequency_cm-1": 184, "symmetry": "B2", "allowed_in": "Raman and infrared", "gruneisen_parameter": 0.6, "slope_cm-1_per_GPa": 1.0, "kinetic_energy_and_motion": "O 62%, La 19%, Te 19%"}, {"frequency_cm-1": 186, "symmetry": "A", "allowed_in": "Raman", "gruneisen_parameter": 1.31, "slope_cm-1_per_GPa": 2.1, "kinetic_energy_and_motion": "O 61%, La 32%"}, {"frequency_cm-1": 198, "symmetry": "B3", "allowed_in": "Raman and infrared", "gruneisen_parameter": 1.3, "slope_cm-1_per_GPa": 2.2, "kinetic_energy_and_motion": "La 57%, O 33%"}, {"frequency_cm-1": 222, "symmetry": "A", "allowed_in": "Raman", "gruneisen_parameter": 2.1, "slope_cm-1_per_GPa": 4.0, "kinetic_energy_and_motion": "O 62%, La 19%, Te 18%; stretches La–O"}, {"frequency_cm-1": 222, "symmetry": "B1", "allowed_in": "Raman and infrared", "gruneisen_parameter": 1.74, "slope_cm-1_per_GPa": 3.4, "kinetic_energy_and_motion": "O 76%, La 16%; stretches La–O"}, {"frequency_cm-1": 226, "symmetry": "B3", "allowed_in": "Raman and infrared", "gruneisen_parameter": 1.69, "slope_cm-1_per_GPa": 3.3, "kinetic_energy_and_motion": "O 62%, Te 28%"}, {"frequency_cm-1": 231, "symmetry": "B2", "allowed_in": "Raman and infrared", "gruneisen_parameter": 1.9, "slope_cm-1_per_GPa": 3.8, "kinetic_energy_and_motion": "O 61%, Te 22%, La 17%; stretches La–O"}, {"frequency_cm-1": 235, "symmetry": "A", "allowed_in": "Raman", "gruneisen_parameter": 2.12, "slope_cm-1_per_GPa": 4.3, "kinetic_energy_and_motion": "O 56%, Te 23%, La 20%; stretches La–O"}, {"frequency_cm-1": 241, "symmetry": "B3", "allowed_in": "Raman and infrared", "gruneisen_parameter": 1.71, "slope_cm-1_per_GPa": 3.6, "kinetic_energy_and_motion": "O 72%, Te 18%; turns TeO₆ groups"}, {"frequency_cm-1": 242, "symmetry": "B2", "allowed_in": "Raman and infrared", "gruneisen_parameter": 1.79, "slope_cm-1_per_GPa": 3.8, "kinetic_energy_and_motion": "O 70%, Te 17%"}, {"frequency_cm-1": 246, "symmetry": "B1", "allowed_in": "Raman and infrared", "gruneisen_parameter": 1.8, "slope_cm-1_per_GPa": 3.9, "kinetic_energy_and_motion": "O 68%, La 18%; stretches La–O"}, {"frequency_cm-1": 275, "symmetry": "B3", "allowed_in": "Raman and infrared", "gruneisen_parameter": 0.42, "slope_cm-1_per_GPa": 1.0, "kinetic_energy_and_motion": "O 95%; bends TeO₆ groups"}, {"frequency_cm-1": 278, "symmetry": "B1", "allowed_in": "Raman and infrared", "gruneisen_parameter": 0.67, "slope_cm-1_per_GPa": 1.6, "kinetic_energy_and_motion": "O 93%; bends TeO₆ groups"}, {"frequency_cm-1": 289, "symmetry": "A", "allowed_in": "Raman", "gruneisen_parameter": 0.53, "slope_cm-1_per_GPa": 1.3, "kinetic_energy_and_motion": "O 97%; bends TeO₆ groups"}, {"frequency_cm-1": 294, "symmetry": "B2", "allowed_in": "Raman and infrared", "gruneisen_parameter": 1.08, "slope_cm-1_per_GPa": 2.8, "kinetic_energy_and_motion": "O 95%; bends TeO₆ groups"}, {"frequency_cm-1": 299, "symmetry": "A", "allowed_in": "Raman", "gruneisen_parameter": 0.83, "slope_cm-1_per_GPa": 2.2, "kinetic_energy_and_motion": "O 91%; bends TeO₆ groups"}, {"frequency_cm-1": 305, "symmetry": "B2", "allowed_in": "Raman and infrared", "gruneisen_parameter": 0.29, "slope_cm-1_per_GPa": 0.8, "kinetic_energy_and_motion": "O 95%; bends TeO₆ groups"}, {"frequency_cm-1": 306, "symmetry": "B1", "allowed_in": "Raman and infrared", "gruneisen_parameter": 1.07, "slope_cm-1_per_GPa": 2.8, "kinetic_energy_and_motion": "O 91%; bends TeO₆ groups"}, {"frequency_cm-1": 307, "symmetry": "B2", "allowed_in": "Raman and infrared", "gruneisen_parameter": 1.41, "slope_cm-1_per_GPa": 3.8, "kinetic_energy_and_motion": "O 94%; bends TeO₆ groups"}, {"frequency_cm-1": 308, "symmetry": "B3", "allowed_in": "Raman and infrared", "gruneisen_parameter": 2.18, "slope_cm-1_per_GPa": 5.8, "kinetic_energy_and_motion": "O 98%; bends TeO₆ groups"}, {"frequency_cm-1": 311, "symmetry": "B3", "allowed_in": "Raman and infrared", "gruneisen_parameter": 0.49, "slope_cm-1_per_GPa": 1.3, "kinetic_energy_and_motion": "O 90%; bends TeO₆ groups"}, {"frequency_cm-1": 321, "symmetry": "A", "allowed_in": "Raman", "gruneisen_parameter": 1.49, "slope_cm-1_per_GPa": 4.1, "kinetic_energy_and_motion": "O 99%; bends TeO₆ groups"}, {"frequency_cm-1": 325, "symmetry": "B1", "allowed_in": "Raman and infrared", "gruneisen_parameter": 1.12, "slope_cm-1_per_GPa": 3.2, "kinetic_energy_and_motion": "O 89%; bends TeO₆ groups"}, {"frequency_cm-1": 348, "symmetry": "B2", "allowed_in": "Raman and infrared", "gruneisen_parameter": 0.5, "slope_cm-1_per_GPa": 1.5, "kinetic_energy_and_motion": "O 85%; bends TeO₆ groups"}, {"frequency_cm-1": 351, "symmetry": "A", "allowed_in": "Raman", "gruneisen_parameter": 0.5, "slope_cm-1_per_GPa": 1.5, "kinetic_energy_and_motion": "O 85%; bends TeO₆ groups"}, {"frequency_cm-1": 365, "symmetry": "B3", "allowed_in": "Raman and infrared", "gruneisen_parameter": 0.56, "slope_cm-1_per_GPa": 1.8, "kinetic_energy_and_motion": "O 77%, Te 22%; bends TeO₆ groups"}, {"frequency_cm-1": 368, "symmetry": "B1", "allowed_in": "Raman and infrared", "gruneisen_parameter": 0.53, "slope_cm-1_per_GPa": 1.7, "kinetic_energy_and_motion": "O 74%, Te 24%; bends TeO₆ groups"}, {"frequency_cm-1": 375, "symmetry": "B2", "allowed_in": "Raman and infrared", "gruneisen_parameter": 0.24, "slope_cm-1_per_GPa": 0.8, "kinetic_energy_and_motion": "O 76%, Te 23%; bends TeO₆ groups"}, {"frequency_cm-1": 376, "symmetry": "A", "allowed_in": "Raman", "gruneisen_parameter": 0.2, "slope_cm-1_per_GPa": 0.7, "kinetic_energy_and_motion": "O 75%, Te 24%; bends TeO₆ groups"}, {"frequency_cm-1": 385, "symmetry": "B3", "allowed_in": "Raman and infrared", "gruneisen_parameter": 0.36, "slope_cm-1_per_GPa": 1.2, "kinetic_energy_and_motion": "O 96%; bends TeO₆ groups"}, {"frequency_cm-1": 390, "symmetry": "B1", "allowed_in": "Raman and infrared", "gruneisen_parameter": 0.66, "slope_cm-1_per_GPa": 2.2, "kinetic_energy_and_motion": "O 76%, Te 23%; bends TeO₆ groups"}, {"frequency_cm-1": 402, "symmetry": "A", "allowed_in": "Raman", "gruneisen_parameter": 0.9, "slope_cm-1_per_GPa": 3.1, "kinetic_energy_and_motion": "O 72%, Te 26%; bends TeO₆ groups"}, {"frequency_cm-1": 409, "symmetry": "B1", "allowed_in": "Raman and infrared", "gruneisen_parameter": 0.43, "slope_cm-1_per_GPa": 1.5, "kinetic_energy_and_motion": "O 84%; bends TeO₆ groups"}, {"frequency_cm-1": 428, "symmetry": "B3", "allowed_in": "Raman and infrared", "gruneisen_parameter": 1.03, "slope_cm-1_per_GPa": 3.8, "kinetic_energy_and_motion": "O 88%; bends TeO₆ groups"}, {"frequency_cm-1": 433, "symmetry": "B2", "allowed_in": "Raman and infrared", "gruneisen_parameter": 1.02, "slope_cm-1_per_GPa": 3.8, "kinetic_energy_and_motion": "O 85%; bends TeO₆ groups"}, {"frequency_cm-1": 440, "symmetry": "B1", "allowed_in": "Raman and infrared", "gruneisen_parameter": 0.94, "slope_cm-1_per_GPa": 3.6, "kinetic_energy_and_motion": "O 86%; bends TeO₆ groups"}, {"frequency_cm-1": 450, "symmetry": "A", "allowed_in": "Raman", "gruneisen_parameter": 0.76, "slope_cm-1_per_GPa": 3.0, "kinetic_energy_and_motion": "O 95%; bends TeO₆ groups"}, {"frequency_cm-1": 452, "symmetry": "B2", "allowed_in": "Raman and infrared", "gruneisen_parameter": 0.8, "slope_cm-1_per_GPa": 3.2, "kinetic_energy_and_motion": "O 90%; bends TeO₆ groups"}, {"frequency_cm-1": 460, "symmetry": "B3", "allowed_in": "Raman and infrared", "gruneisen_parameter": 0.85, "slope_cm-1_per_GPa": 3.4, "kinetic_energy_and_motion": "O 96%; bends TeO₆ groups"}, {"frequency_cm-1": 462, "symmetry": "A", "allowed_in": "Raman", "gruneisen_parameter": 0.99, "slope_cm-1_per_GPa": 4.0, "kinetic_energy_and_motion": "O 92%; bends TeO₆ groups"}, {"frequency_cm-1": 482, "symmetry": "B2", "allowed_in": "Raman and infrared", "gruneisen_parameter": 1.29, "slope_cm-1_per_GPa": 5.4, "kinetic_energy_and_motion": "O 95%; bends TeO₆ groups"}, {"frequency_cm-1": 482, "symmetry": "B1", "allowed_in": "Raman and infrared", "gruneisen_parameter": 1.14, "slope_cm-1_per_GPa": 4.8, "kinetic_energy_and_motion": "O 97%; bends TeO₆ groups"}, {"frequency_cm-1": 493, "symmetry": "A", "allowed_in": "Raman", "gruneisen_parameter": 1.06, "slope_cm-1_per_GPa": 4.5, "kinetic_energy_and_motion": "O 94%; stretches Te–O antisymmetrically"}, {"frequency_cm-1": 501, "symmetry": "B3", "allowed_in": "Raman and infrared", "gruneisen_parameter": 0.76, "slope_cm-1_per_GPa": 3.3, "kinetic_energy_and_motion": "O 95%; bends TeO₆ groups"}, {"frequency_cm-1": 521, "symmetry": "B1", "allowed_in": "Raman and infrared", "gruneisen_parameter": 0.9, "slope_cm-1_per_GPa": 4.1, "kinetic_energy_and_motion": "O 96%; bends TeO₆ groups"}, {"frequency_cm-1": 521, "symmetry": "B3", "allowed_in": "Raman and infrared", "gruneisen_parameter": 1.0, "slope_cm-1_per_GPa": 4.5, "kinetic_energy_and_motion": "O 98%; bends TeO₆ groups"}, {"frequency_cm-1": 527, "symmetry": "A", "allowed_in": "Raman", "gruneisen_parameter": 0.88, "slope_cm-1_per_GPa": 4.0, "kinetic_energy_and_motion": "O 99%; stretches Te–O antisymmetrically"}, {"frequency_cm-1": 528, "symmetry": "B3", "allowed_in": "Raman and infrared", "gruneisen_parameter": 0.86, "slope_cm-1_per_GPa": 3.9, "kinetic_energy_and_motion": "O 94%; stretches La–O"}, {"frequency_cm-1": 534, "symmetry": "B2", "allowed_in": "Raman and infrared", "gruneisen_parameter": 0.82, "slope_cm-1_per_GPa": 3.8, "kinetic_energy_and_motion": "O 97%; bends TeO₆ groups"}, {"frequency_cm-1": 554, "symmetry": "B1", "allowed_in": "Raman and infrared", "gruneisen_parameter": 1.15, "slope_cm-1_per_GPa": 5.5, "kinetic_energy_and_motion": "O 98%; stretches Te–O antisymmetrically"}, {"frequency_cm-1": 558, "symmetry": "B3", "allowed_in": "Raman and infrared", "gruneisen_parameter": 0.76, "slope_cm-1_per_GPa": 3.7, "kinetic_energy_and_motion": "O 100%; stretches Te–O antisymmetrically"}, {"frequency_cm-1": 559, "symmetry": "B2", "allowed_in": "Raman and infrared", "gruneisen_parameter": 0.95, "slope_cm-1_per_GPa": 4.6, "kinetic_energy_and_motion": "O 98%; stretches Te–O antisymmetrically"}, {"frequency_cm-1": 577, "symmetry": "B2", "allowed_in": "Raman and infrared", "gruneisen_parameter": 0.84, "slope_cm-1_per_GPa": 4.2, "kinetic_energy_and_motion": "O 98%; stretches Te–O antisymmetrically"}, {"frequency_cm-1": 579, "symmetry": "B1", "allowed_in": "Raman and infrared", "gruneisen_parameter": 0.76, "slope_cm-1_per_GPa": 3.9, "kinetic_energy_and_motion": "O 99%; stretches Te–O antisymmetrically"}, {"frequency_cm-1": 589, "symmetry": "A", "allowed_in": "Raman", "gruneisen_parameter": 1.0, "slope_cm-1_per_GPa": 5.1, "kinetic_energy_and_motion": "O 96%; stretches Te–O antisymmetrically"}, {"frequency_cm-1": 606, "symmetry": "A", "allowed_in": "Raman", "gruneisen_parameter": 1.18, "slope_cm-1_per_GPa": 6.2, "kinetic_energy_and_motion": "O 93%; stretches Te–O antisymmetrically"}, {"frequency_cm-1": 609, "symmetry": "B2", "allowed_in": "Raman and infrared", "gruneisen_parameter": 1.34, "slope_cm-1_per_GPa": 7.1, "kinetic_energy_and_motion": "O 94%; stretches Te–O antisymmetrically"}, {"frequency_cm-1": 610, "symmetry": "B3", "allowed_in": "Raman and infrared", "gruneisen_parameter": 1.27, "slope_cm-1_per_GPa": 6.7, "kinetic_energy_and_motion": "O 94%; stretches Te–O antisymmetrically"}, {"frequency_cm-1": 617, "symmetry": "B1", "allowed_in": "Raman and infrared", "gruneisen_parameter": 1.21, "slope_cm-1_per_GPa": 6.5, "kinetic_energy_and_motion": "O 93%; stretches Te–O antisymmetrically"}, {"frequency_cm-1": 621, "symmetry": "A", "allowed_in": "Raman", "gruneisen_parameter": 0.89, "slope_cm-1_per_GPa": 4.8, "kinetic_energy_and_motion": "O 93%; stretches Te–O antisymmetrically"}, {"frequency_cm-1": 621, "symmetry": "B2", "allowed_in": "Raman and infrared", "gruneisen_parameter": 0.9, "slope_cm-1_per_GPa": 4.9, "kinetic_energy_and_motion": "O 91%; stretches Te–O antisymmetrically"}, {"frequency_cm-1": 636, "symmetry": "B1", "allowed_in": "Raman and infrared", "gruneisen_parameter": 0.82, "slope_cm-1_per_GPa": 4.5, "kinetic_energy_and_motion": "O 90%; stretches Te–O antisymmetrically"}, {"frequency_cm-1": 646, "symmetry": "A", "allowed_in": "Raman", "gruneisen_parameter": 0.93, "slope_cm-1_per_GPa": 5.2, "kinetic_energy_and_motion": "O 92%; stretches Te–O antisymmetrically"}, {"frequency_cm-1": 648, "symmetry": "B1", "allowed_in": "Raman and infrared", "gruneisen_parameter": 1.01, "slope_cm-1_per_GPa": 5.7, "kinetic_energy_and_motion": "O 94%; stretches Te–O antisymmetrically"}, {"frequency_cm-1": 653, "symmetry": "B2", "allowed_in": "Raman and infrared", "gruneisen_parameter": 0.87, "slope_cm-1_per_GPa": 4.9, "kinetic_energy_and_motion": "O 88%; stretches Te–O antisymmetrically"}, {"frequency_cm-1": 679, "symmetry": "B3", "allowed_in": "Raman and infrared", "gruneisen_parameter": 0.84, "slope_cm-1_per_GPa": 4.9, "kinetic_energy_and_motion": "O 94%; stretches Te–O"}, {"frequency_cm-1": 687, "symmetry": "B3", "allowed_in": "Raman and infrared", "gruneisen_parameter": 0.78, "slope_cm-1_per_GPa": 4.6, "kinetic_energy_and_motion": "O 85%; stretches Te–O antisymmetrically"}, {"frequency_cm-1": 702, "symmetry": "B1", "allowed_in": "Raman and infrared", "gruneisen_parameter": 0.84, "slope_cm-1_per_GPa": 5.1, "kinetic_energy_and_motion": "O 99%; stretches Te–O symmetrically"}, {"frequency_cm-1": 703, "symmetry": "A", "allowed_in": "Raman", "gruneisen_parameter": 0.87, "slope_cm-1_per_GPa": 5.3, "kinetic_energy_and_motion": "O 100%; stretches Te–O symmetrically"}, {"frequency_cm-1": 708, "symmetry": "B2", "allowed_in": "Raman and infrared", "gruneisen_parameter": 0.83, "slope_cm-1_per_GPa": 5.1, "kinetic_energy_and_motion": "O 98%; stretches Te–O symmetrically"}, {"frequency_cm-1": 723, "symmetry": "B3", "allowed_in": "Raman and infrared", "gruneisen_parameter": 0.95, "slope_cm-1_per_GPa": 6.0, "kinetic_energy_and_motion": "O 93%; stretches Te–O"}], "bulk_modulus_GPa": 115, "percent_change_of_axes_for_1_percent_of_volume": {"a": 0.23, "b": 0.38, "c": 0.39}}, "structure": {"cell": {"a": 5.527, "b": 9.481, "c": 10.396}, "sites": [["La", "4a", 0.0266, 0.1049, 0.4555], ["La", "4a", 0.0283, 0.2179, 0.8588], ["Te", "4a", 0.0407, 0.496, 0.3603], ["O", "4a", 0.0671, 0.8535, 0.0202], ["O", "4a", 0.1678, 0.9462, 0.2788], ["O", "4a", 0.176, 0.6341, 0.2472], ["O", "4a", 0.2018, 0.6371, 0.8252], ["O", "4a", 0.2157, 0.1115, 0.064], ["O", "4a", 0.2469, 0.5843, 0.491]], "relaxed_in": "r²SCAN", "starting_structure": "a calculated one from the Materials Project"}, "ground_state": {"method": "r²SCAN", "program": "dft", "energy_above_hull_meV_per_atom": 0, "magnetic_order": "none"}, "notes_on_the_results": {"notes": ["A separate calculation of its harmonic spectrum, by frozen waves, found no imaginary mode at its own wavevectors.", "The remaining notes are on the crystal's structure and ground state.", "Learned potentials relaxed some other structures of this formula and put them higher, and DFT didn't calculate them, so one may still be lower."]}, "run_times": {"this_property": ["r²SCAN relaxation in a fixed cell, 6 runs (36 atoms, 72 k-points): from 41 s (3 steps) to 1.8 min (4 steps) on 16 vCPUs (AMD EPYC), summing to 8.2 min.", "r²SCAN DFPT Γ-point phonons with their ground state, 3 runs (36 atoms, 24 k-points): 3.6 to 6.2 min each on 16 vCPUs (Intel Xeon), summing to 14 min.", "Together these used 5.9 vCPU-hours."]}}